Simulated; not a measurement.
{"reaction": "[TeOF₅]⁻ + HF ⇌ [TeF₆(OH)]⁻", "what": "Exchange of hydroxide, oxide or water for HF, to give Te(VI) with 6 × fluoride, at a net charge of −1", "ligand": {"name": "fluoride", "as_a_neutral_molecule": "HF", "SMILES_without_its_movable_protons,_and_with_its_donors_numbered": "[F-:1]"}, "about": "An equilibrium in water at 25 °C and infinite dilution, of the sort that decides what wet etches, cleans and polishes dissolve and keep in solution. A complex here has one central atom, and is given in its lowest form found, with whatever number of bound waters that has. Ions and ligands are crossed to fill series, so many of these species would really precipitate, polymerise or react further, or form too slowly to be seen, and none of that is considered.", "series": ["Exchange of hydroxide, oxide or water for HF, to give M(VI) with 6 × fluoride, at a net charge of −1", "Exchange of hydroxide, oxide or water for L, with a charge of 0, to give Te(VI) with 6 × L, at a net charge of −1", "Exchange of hydroxide, oxide or water for HF, to give Te(VI) with n × fluoride, at a net charge of −1", "Exchange of hydroxide, oxide or water for HF, to give Te(VI) with 6 × fluoride, at a net charge of q"], "method": {"solvent": "There are two models of the water, both inside a continuum. The fuller one gives each solute 12 explicit outer waters, beyond any that are bound to its centre. The other has no outer waters. The continuum has no hydrogen bonds, and hydrates small or highly charged ions too weakly, so without outer waters a reaction that neutralises charge is often too favourable by many powers of ten.", "structures": "The learned potential OrbMol-v2, with a cheap continuum and corrections from DFT, searched the number of bound waters, the donors, the protons' places, the shape and the conformation. The lowest forms were then relaxed in B3LYP-D4 by PySCF, in C-PCM water with SMD's radii, with def2-SVP on H to F, def2-TZVP on heavier atoms (less the main groups' f functions), and diffuse functions on N, chalcogens and halogens. They were ranked by their free energy in ωB97M-V, the main method, less 8 kJ/mol for each bound water, which is our estimate of its gain from outer waters. The lowest was given outer waters, as were any close second and any likely form with one or two more bound waters, which may last only among outer ones. The lowest of those was then taken, by that method and the potential's vibrations, or by DFT's own where those were in doubt. It's used in every method. The model with no outer waters uses the form from which that cluster was begun, which needn't be its own lowest. Except under its clusters, a species is described below as it is with no outer waters.", "outer_waters": "The learned potential searched about 250 arrangements of the outer waters on that form, and B3LYP-D4 relaxed the whole of the likeliest cluster in which the solute keeps its protons and ligands. Its vibrations are from one-sided differences of DFT's forces, less the potential's estimate of their anharmonic error. A solute X has the chemical potential of X(H₂O)₁₂, less that of (H₂O)₁₂ at a twelfth of the liquid's concentration. One minimum so stands for the liquid's many arrangements. Bound waters may come off as it relaxes, which leaves more than 12 outer ones, and those further ones are subtracted at water's own chemical potential. The solute's conformation isn't searched again among the waters, so it may keep an inner hydrogen bond that they would really open. A free ligand, or an ion with only water's ligands, usually has the mean of two or three independent searches. Any CCSD(T) value with outer waters is ωB97M-V's, plus what CCSD(T) changes in the reaction without them, in which each proton is for this counted as H₃O⁺ less H₂O. There is none if a species has another form among the waters.", "free_energies": "All methods share the terms for nuclear motion: a rigid rotor with B3LYP-D4's unscaled harmonic vibrations, from differences of its forces, with Grimme's free-rotor entropy for modes under about 100 cm⁻¹. Small imaginary wavenumbers, which waters' nearly free turns often give, count as real. The terms include the spin's multiplicity and the symmetry number, which for a complex and its clusters is that of its donors on the nearest ideal polyhedron, halved if it's chiral and its ligand isn't. A linear complex has the whole molecule's, if that is larger. Other forms, conformers and orbital degeneracy aren't counted. Solutes are at 1 mol/L, and water is the pure liquid.", "energies": "Final energies are single points by PySCF, in the def2-TZVPD basis with density fitting, in SMD's continuum of water at 25 °C, with SMD18's radii for Br and I and at least 2 Å for each metal. Elements past Kr have def2's scalar-relativistic core potentials, and there is no other relativity, no spin–orbit coupling and no counterpoise correction. The second continuum is C-PCM, with 1.2 times the van der Waals radii (1.32 Å for H, and at least 2.4 Å for metals) and no surface tensions. The values in a vacuum are on the same structures. There most ions with two or more negative charges don't bind their last electrons, which only the basis holds in. CCSD(T) is a composite estimate of its basis limit in a vacuum, with ωB97M-V's solvation energy added: Hartree–Fock in quadruple zeta, MP2's correlation extrapolated from triple and quadruple zeta (both by PySCF), and Psi4's DLPNO-CCSD(T) less its local MP2 in triple zeta, with its normal cut-offs, but for a tight one on pairs and looser ones on triples. The bases are jun-cc-pV(n+d)Z for H, B to F and Al to Cl, cc-pwCVnZ for the d block, and aug-cc-pwCVnZ less its highest diffuse shell for the heavier p block, with core potentials from Cu on. The d block's outer cores and the heavier p block's d shells are correlated, and other cores are frozen. On 14 small reactions of ours, the local approximation was 0.014 eV (0.6% of their mean size) from canonical CCSD(T) on average, and at most 0.04 eV (3%), and bound every complex a little too weakly.", "water": "With outer waters, a water molecule's chemical potential is the step from (H₂O)₁₂ to (H₂O)₁₃, by the means of about 16 searches of each. Without them, it's that of one molecule in the continuum, at 55.34 mol/L.", "properties": "Charges, spins and Wiberg's bond orders are of ωB97M-V's orbitals in SMD, in intrinsic atomic orbitals that are built on the free atoms' Hartree–Fock orbitals. The frontier levels are that calculation's too, where the lowest empty one is often a diffuse state, and the dipole is about the centre of mass.", "tests": "Of 464 species that were searched again with twice the starts, 13 came out over 14 kJ/mol lower with outer waters, which is 2.5 powers of ten in a constant, and 13 as much higher. The largest fall was 25 kJ/mol. Of 925 searches of outer waters on ions that had several, 1 ended over 25 kJ/mol above their middle one, or the lower of two. Such a stray is left out, but wouldn't be noticed in a complex with a ligand, which nearly always has only one. In 189 reactions with no outer waters, ωB97M-V/def2-QZVPPD was 2.9 kJ/mol from the main method on average (4.2% of their free energies' mean size). In 189 reactions with no outer waters, ωB97M-V by Psi4 was 0.9 kJ/mol from the main method on average (1.3% of their free energies' mean size).", "runs": "The runs below include those on rival forms, whose warnings needn't apply to the forms that are used."}, "no_value_with_outer_waters": "No cluster of [TeF₆(OH)]⁻ lasted in DFT: in 5 attempts, a hydroxide or hydronium ion split off.", "results": [{"model": "with no outer waters", "equation": "[TeOF₅]⁻ + HF ⇌ [TeF₆(OH)]⁻", "known_error": "We found too few measured constants of this sort to check it. As a rough guide, this is the check of our binding constants. Against 553 binding constants that were measured, or follow from measured constants, ωB97M-V's values with no outer waters were 9.3 powers of ten off on average (185% of their mean size), with a mean error of +9.3.", "log₁₀ K of exchange": {"ωB97M-V": -10.6, "PBE0-D3(BJ)": -11.9, "r²SCAN-D4": -9.4, "LC-ωPBE-D3(BJ)": -11.2, "CCSD(T)": -13.8}, "agreement": "The 5 methods agree in sign, and span 4.4, or 42% of ωB97M-V's value. They share the structures and the model of the water, whose errors aren't in that spread.", "in_another_continuum": {"ωB97M-V in C-PCM": -10.8}}], "free_energy's_parts_kJ_per_mol": {"ωB97M-V energy in a vacuum": 24.9, "ωB97M-V SMD solvation": -3.7, "B3LYP-D4 nuclear motion, with spin and symmetry": 39.5, "total with no outer waters": 60.7}, "species": [{"species": "[TeOF₅]⁻", "spin": "singlet", "coordination_number": 6, "shape": "octahedral", "opposite_each_other": ["F and F", "F and F", "F and O"], "bonds_to_the_centre": [{"donor": "F", "B3LYP-D4_lengths_Å": [1.931, 1.935, 1.936, 1.936, 1.936], "ωB97M-V_bond_orders": [0.5, 0.49, 0.49, 0.49, 0.49]}, {"donor": "O", "B3LYP-D4_lengths_Å": [1.818], "ωB97M-V_bond_orders": [1.07]}], "ωB97M-V_charges_e": {"Te": 3.0, "F, on average": -0.59, "O": -1.03}, "ωB97M-V_levels_eV": {"highest filled": -11.53, "lowest empty": -1.221}, "ωB97M-V_dipole_D": 1.77, "ωB97M-V_SMD_solvation_energy_kJ_per_mol": -202.2, "CCSD_T1_diagnostic": 0.0158, "B3LYP-D4_zero_point_energy_kJ_per_mol": 34.1, "symmetry_number": 4, "searched": {"relaxations by the learned potential": 352, "constitutions ranked by DFT": 4, "forms that DFT began to relax": 3}, "its_clusters_with_outer_waters": [{"hydrogen_bonds_given_to_the_outer_waters": 0, "hydrogen_bonds_taken_from_them": 3, "ωB97M-V_charge_on_them_e": -0.17, "B3LYP-D4_bonds_to_the_centre_Å": {"F": [1.923, 1.925, 1.926, 1.926, 1.926], "O": [1.829]}, "ωB97M-V_chemical_potential_less_that_with_no_outer_waters_kJ_per_mol": 17.6}]}, {"species": "HF", "spin": "singlet", "most_positive_proton": {"on": "F", "ωB97M-V_charge_e": 0.511, "B3LYP-D4_bond_length_Å": 0.936}, "ωB97M-V_most_negative_donor's_charge_e": -0.51, "ωB97M-V_levels_eV": {"highest filled": -14.327, "lowest empty": 2.126}, "ωB97M-V_dipole_D": 2.17, "ωB97M-V_SMD_solvation_energy_kJ_per_mol": -17.9, "CCSD_T1_diagnostic": 0.01, "B3LYP-D4_zero_point_energy_kJ_per_mol": 23.4, "symmetry_number": 1, "searched": {"relaxations by the learned potential": 88, "constitutions ranked by DFT": 1, "forms that DFT began to relax": 1}, "its_clusters_with_outer_waters": [{"hydrogen_bonds_given_to_the_outer_waters": 1, "hydrogen_bonds_taken_from_them": 2, "ωB97M-V_charge_on_them_e": 0.17, "ωB97M-V_chemical_potential_less_that_with_no_outer_waters_kJ_per_mol": -12.1}, {"hydrogen_bonds_given_to_the_outer_waters": 1, "hydrogen_bonds_taken_from_them": 1, "ωB97M-V_charge_on_them_e": 0.16, "ωB97M-V_chemical_potential_less_that_with_no_outer_waters_kJ_per_mol": -9.1}, {"hydrogen_bonds_given_to_the_outer_waters": 1, "hydrogen_bonds_taken_from_them": 2, "ωB97M-V_charge_on_them_e": 0.17, "ωB97M-V_chemical_potential_less_that_with_no_outer_waters_kJ_per_mol": -8.6}]}, {"species": "[TeF₆(OH)]⁻", "spin": "singlet", "coordination_number": 7, "shape": "pentagonal bipyramidal", "opposite_each_other": ["F and OH"], "bonds_to_the_centre": [{"donor": "F", "B3LYP-D4_lengths_Å": [1.914, 1.977, 1.979, 1.984, 1.984, 1.992], "ωB97M-V_bond_orders": [0.53, 0.46, 0.46, 0.46, 0.46, 0.45]}, {"donor": "OH", "B3LYP-D4_lengths_Å": [1.927], "ωB97M-V_bond_orders": [0.7]}], "ωB97M-V_charges_e": {"Te": 3.02, "F, on average": -0.61, "OH": -0.39}, "most_positive_proton": {"on": "O", "ωB97M-V_charge_e": 0.437, "B3LYP-D4_bond_length_Å": 0.979}, "ωB97M-V_levels_eV": {"highest filled": -12.232, "lowest empty": -1.673}, "ωB97M-V_dipole_D": 3.49, "ωB97M-V_SMD_solvation_energy_kJ_per_mol": -223.9, "CCSD_T1_diagnostic": 0.015, "B3LYP-D4_zero_point_energy_kJ_per_mol": 67.8, "symmetry_number": 5, "searched": {"relaxations by the learned potential": 352, "constitutions ranked by DFT": 5, "forms that DFT began to relax": 6}, "B3LYP-D4_harmonic_wavenumbers_cm⁻¹": "15i 74 160 192 216 250 272 280 320 322 391 396 464 465 516 525 530 570 629 1060 3678", "B3LYP-D4_atoms_Å": "Te 0.000 0.000 0.000; F -0.742 -0.375 1.811; F -0.881 -1.776 -0.055; F 0.437 -0.832 -1.739; F -1.674 0.622 -0.689; F 0.879 1.374 -1.121; F 0.011 1.697 1.028; O 1.727 -0.608 0.601; H 1.713 -0.740 1.571"}], "run_times": ["a search by a learned potential (OrbMol-v2, with a cheap continuum), with single points by B3LYP-D4 in C-PCM water in PySCF, 4 runs (2 to 10 atoms): 18 to 76 s each on 8 vCPUs (AMD EPYC, Intel Xeon).", "relaxation of the likeliest forms by B3LYP-D4 in C-PCM water, in PySCF, 3 runs (9 to 10 atoms): 49 to 141 s each on 8 vCPUs (Intel Xeon).", "a search by a learned potential (OrbMol-v2, with a cheap continuum), with single points and forces by B3LYP-D4 in C-PCM water in PySCF, 2 runs (10 to 12 atoms): 64 to 123 s each on 8 vCPUs (AMD EPYC, Intel Xeon).", "relaxation of the likeliest forms by B3LYP-D4 in C-PCM water, in PySCF, 2 runs (2 to 3 atoms): 16 to 17 s each on 4 vCPUs (AMD EPYC).", "vibrations by B3LYP-D4 in C-PCM water, in PySCF, 4 runs (2 to 9 atoms): 5 to 195 s each on 4 vCPUs (AMD EPYC).", "def2-TZVPD single points in PySCF, in four functionals in SMD water, and in ωB97M-V also in C-PCM and a vacuum, 6 runs (2 to 9 atoms): 9 to 172 s each on 4 vCPUs (AMD EPYC, Intel Xeon).", "a search of outer waters by a learned potential (OrbMol-v2, with a cheap continuum), 5 runs (38 to 45 atoms): 374 to 887 s each on 32 vCPUs (AMD EPYC, Intel Xeon).", "relaxation with outer waters by B3LYP-D4 in C-PCM water, in PySCF, 5 runs (38 to 45 atoms): 313 to 1,421 s each on 16 vCPUs (AMD EPYC, Intel Xeon).", "vibrations with outer waters by B3LYP-D4 in C-PCM water, in PySCF, 4 runs (38 to 43 atoms): 856 to 1,627 s each on 32 vCPUs (AMD EPYC).", "def2-TZVPD single points in PySCF, in three functionals in SMD water (43 atoms): 893 s on 16 vCPUs (AMD EPYC).", "def2-TZVPD single points in PySCF, in three functionals in SMD water, 3 runs (38 atoms): 551 to 857 s each on 8 vCPUs (AMD EPYC, Intel Xeon)."]}